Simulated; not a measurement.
{"formula": "Nb6AuAl", "space_group": "Pm-3", "property": "relaxed structure and formation energy", "method": {"name": "r²SCAN", "program": "our DFT code", "known_error": "On alloys and other crystals with few anions or none in our tests, it missed measured formation enthalpies by 0.05 eV per atom and volumes by 1.5% on average. Its competing phases and elements may have used any of our builds. Put on one zero, their energies agreed within 0.13 meV per atom in nine of ten, but about one magnetic run in fifty ended in another state."}, "notes": ["A learned potential took the relaxation's first steps, and DFT finished it. No distortion of lower symmetry was looked for, except any that an order of spins or orbitals brings, so the crystal may be unstable against one.", "The values with spin–orbit coupling rest on a further run, with no atom moved and the spins started along c. All the others leave it out. In our tests on six compounds, our DFT code and VASP differed by 0.01 eV per atom on average in the coupling's effect on the formation energy.", "The hull is built from a list of measured and predicted phases of these elements, in the same method. Most of those were relaxed by a learned potential and then loosely by DFT, which in a few left the potential's cell as it was.", "In our tests the cohesive energies of 22 transition metals missed by 0.4 eV per atom on average, and a compound carries its elements' errors in proportion.", "The states at the Fermi level are averaged over about 0.1 eV.", "The formation energy is relative to bcc Nb, fcc Au and fcc Al.", "Our list of phases has no other structure of this formula, so none was compared."], "caution": "Some of these results are doubtful; see the notes after them.", "structure": {"cell": {"a": 5.202}, "sites": [["Nb", "6f", 0.2512, 0, 0.5], ["Au", "1a", 0, 0, 0], ["Al", "1b", 0.5, 0.5, 0.5]], "relaxed_in": "r²SCAN", "before_relaxation": {"source": "a guess, made by putting other elements into another crystal's structure, and relaxing or resizing it with learned potentials", "space_group": "Pm-3", "cell": {"a": 5.213}, "sites": [["Nb", "6f", 0.2532, 0, 0.5], ["Au", "1a", 0, 0, 0], ["Al", "1b", 0.5, 0.5, 0.5]]}}, "values": {"formation_energy_eV_per_atom": -0.183, "energy_above_hull_meV_per_atom": 20, "cohesive_energy_eV_per_atom": 5.88, "band_gap_eV": 0.0, "states_at_fermi_level_per_eV_per_atom": 1.35, "unenhanced_sommerfeld_coefficient_mJ_per_K2_per_mol_of_atoms": 3.18, "density_g_per_cm3": 9.22, "volume_Å3_per_atom": 17.6, "magnetic_order": "ferromagnetic", "kind_of_order_is_decided_in_this_method": false, "net_moment_μB_per_formula_unit": 1.91, "formation_energy_with_spin_orbit_eV_per_atom": -0.201, "band_gap_with_spin_orbit_eV": 0.0, "dimensions_of_bonding": 3, "is_polar": false, "nearest_neighbours_Å": {"Nb–Nb": 2.59, "Nb–Al": 2.91, "Nb–Au": 2.91}, "neighbours": {"Nb": "10 Nb (1 at 2.59, 1 at 2.61 and 8 at 3.19 Å), 2 Al at 2.91 Å and 2 Au at 2.91 Å", "Au": "12 Nb at 2.91 Å [icosahedron]", "Al": "12 Nb at 2.91 Å [icosahedron]"}, "lowest_mixture_of_other_formulas": [{"formula": "Nb13Au3", "space_group": "Pmmm", "share_of_atoms": 0.588, "formation_energy_eV_per_atom": -0.11, "structure_is_by_analogy": true}, {"formula": "Nb2Al", "space_group": "P4_2/mnm", "share_of_atoms": 0.375, "formation_energy_eV_per_atom": -0.349, "structure_is_from": "the Materials Project"}, {"formula": "Nb3Au2", "space_group": "I4/mmm", "share_of_atoms": 0.037, "formation_energy_eV_per_atom": -0.193, "structure_is_from": "the Materials Project"}], "energy_above_that_mixture_meV_per_atom": 20}, "notes_on_the_results": {"notes": ["The relaxed crystal is itself among the listed phases, one built by analogy with a form of V₆AuAl.", "The magnetic order is undecided, since the lowest states are too close to rank with confidence. DFT often gives a metal weak moments that the real one lacks, so this one's may not be real.", "Its states at the Fermi level have no value with spin–orbit coupling, since the ground state and the further runs with it and without it don't all have the same net moment, which may or may not be the coupling's doing."]}, "run_times": {"relaxation_and_ground_state": ["The learned potential PET-MAD, first guess at the structure, which DFT may not use (8 atoms): 10 s on 4 vCPUs (AMD EPYC).", "Our DFT code, r²SCAN single point, 6 runs (8 atoms): from 8 s (54 k-points, spin-polarised) to 26 s (432 k-points, spin-polarised, light settings) on 4 vCPUs (AMD EPYC), summing to 85 s.", "Our DFT code, r²SCAN single point, 4 runs (spin-polarised, light settings): from 21 s (8 atoms, 432 k-points) to 66 s (16 atoms, 216 k-points) on 16 vCPUs (AMD EPYC), summing to 2.5 min.", "Our DFT code, r²SCAN relaxation (8 atoms, 250 k-points, spin-polarised, 5 steps): 11 s on 16 vCPUs (AMD EPYC).", "Our DFT code, r²SCAN single point with band energies (8 atoms, 686 k-points, bands at 100 k-points, spin-polarised): 12 s on 16 vCPUs (AMD EPYC).", "Our DFT code, r²SCAN single point with density of states, 2 runs (8 atoms, 128 k-points, 1,024-point k-mesh for the density of states, spin-polarised): 16 to 25 s each on 4 vCPUs (AMD EPYC).", "Our DFT code, r²SCAN+SOC single point with density of states (8 atoms, 128 k-points, 1,024-point k-mesh for the density of states): 62 s on 16 vCPUs (AMD EPYC).", "Together these used 73 vCPU-minutes."]}}